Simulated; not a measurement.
{"formula": "Mn19Ge12", "space_group": "C2", "property": "relaxed structure and formation energy", "method": {"name": "r²SCAN", "program": "dft", "known_error": "On magnetic metals in our tests, it missed measured formation enthalpies by 0.08 eV per atom and volumes by 2% on average. Its competing phases and elements may have used any of our builds. Put on one zero, their energies agreed within 0.13 meV per atom in nine of ten, but about one magnetic run in fifty ended in another state."}, "notes": ["The hull is built from a list of measured and predicted phases of these elements, in the same method. Most of those were relaxed by a learned potential and then loosely by DFT, which in a few left the potential's cell as it was.", "In our tests the cohesive energies of 22 transition metals missed by 0.4 eV per atom on average, and a compound carries its elements' errors in proportion.", "The states at the Fermi level are averaged over about 0.1 eV.", "A label such as Mn1 counts that element's sites, in the structure's order.", "The formation energy is relative to antiferromagnetic δ-Mn (lower in r²SCAN than its usual form) and diamond Ge.", "Our list of phases has no other structure of this formula, so none was compared.", "r²SCAN can give a metal moments that are too large, or that the real one lacks, and can choose the wrong order.", "r²SCAN's large moments on Mn made several metals' volumes over 5% too large in our tests."], "values": {"formation_energy_eV_per_atom": -0.121, "energy_above_hull_meV_per_atom": 68, "cohesive_energy_eV_per_atom": 3.6, "band_gap_eV": 0.0, "states_at_fermi_level_per_eV_per_atom": 0.52, "unenhanced_sommerfeld_coefficient_mJ_per_K2_per_mol_of_atoms": 1.23, "density_g_per_cm3": 6.68, "volume_Å3_per_atom": 15.36, "magnetic_order": "ferrimagnetic", "kind_of_order_is_decided_in_this_method": true, "net_moment_μB_per_formula_unit": 51.41, "dimensions_of_bonding": 3, "is_polar": true, "nearest_neighbours_Å": {"Mn–Ge": 2.45}, "neighbours": {"Mn1 and Mn2": "5 Ge at 2.45 to 2.84 Å and 6 Mn at 2.74 to 2.85 Å", "Mn3": "5 Ge at 2.56 to 2.97 Å and 6 Mn at 2.70 to 2.84 Å", "Mn4, Mn9 and Mn10": "6 Ge at 2.57 to 2.96 Å and 5 Mn at 2.67 to 2.85 Å", "Mn5": "5 Ge at 2.48 to 2.73 Å and 6 Mn at 2.70 to 2.85 Å", "Mn6 and Mn8": "6 Ge at 2.58 to 3.05 Å and 6 Mn at 2.69 to 2.85 Å", "Mn7": "5 Ge at 2.45 to 2.69 Å and 6 Mn at 2.71 to 2.82 Å", "Ge1": "9 Mn at 2.48 to 2.85 Å", "Ge2": "8 Mn (2 at 2.48, 4 at 2.62 and 2 at 2.64 Å)", "Ge3, Ge5 and Ge7": "9 Mn at 2.45 to 3.05 Å", "Ge4": "9 Mn at 2.49 to 2.84 Å", "Ge6": "8 Mn at 2.47 to 2.81 Å"}, "shortest_distances_of_other_pairs_Å": {"Ge–Ge": 3.44}, "lowest_mixture_of_other_formulas": [{"formula": "Mn5Ge3", "space_group": "P6_3/mcm", "share_of_atoms": 0.981, "formation_energy_eV_per_atom": -0.193, "structure_is_from": "the Materials Project"}, {"formula": "Ge", "share_of_atoms": 0.019}], "energy_above_that_mixture_meV_per_atom": 68}, "structure": {"cell": {"a": 12.237, "b": 7.17, "c": 10.851, "beta": 90.5}, "sites": [["Mn", "2a", 0, 0, 0], ["Mn", "4c", -0.0007, 0.3285, 0.2618], ["Mn", "4c", 0.0063, 0.6874, 0.6272], ["Mn", "4c", 0.0025, 0.6606, 0.8769], ["Mn", "4c", 0.1561, 0.4913, 0.5002], ["Mn", "4c", 0.1684, 0.1411, 0.6239], ["Mn", "4c", 0.1668, 0.8317, 0.2521], ["Mn", "4c", 0.1734, 0.1606, 0.3761], ["Mn", "4c", 0.172, 0.158, 0.8755], ["Mn", "4c", 0.1752, 0.1743, 0.1242], ["Ge", "2a", 0, 0.3453, 0], ["Ge", "2b", 0, 0.2711, 0.5], ["Ge", "4c", 0.0111, 0.987, 0.7557], ["Ge", "4c", 0.1606, 0.8377, 0.4942], ["Ge", "4c", 0.1666, 0.5208, 0.7505], ["Ge", "4c", 0.1743, 0.8272, 0.0044], ["Ge", "4c", 0.1757, 0.4889, 0.2505]], "relaxed_in": "r²SCAN", "before_relaxation": {"source": "a guess, made by putting other elements into another crystal's structure, and relaxing or resizing it with learned potentials", "space_group": "C2", "cell": {"a": 12.265, "b": 7.075, "c": 10.48, "beta": 90.07}, "sites": [["Mn", "2a", 0, 0, 0], ["Mn", "4c", 0.0011, 0.3199, 0.2494], ["Mn", "4c", 0.0067, 0.6716, 0.6262], ["Mn", "4c", 0.0109, 0.6574, 0.8754], ["Mn", "4c", 0.1604, 0.4828, 0.4992], ["Mn", "4c", 0.1623, 0.1339, 0.6248], ["Mn", "4c", 0.1663, 0.8213, 0.2504], ["Mn", "4c", 0.1692, 0.1524, 0.3752], ["Mn", "4c", 0.1701, 0.1398, 0.875], ["Mn", "4c", 0.1817, 0.1689, 0.1264], ["Ge", "2a", 0, 0.3457, 0], ["Ge", "2b", 0, 0.277, 0.5], ["Ge", "4c", 0.01, 0.9771, 0.7587], ["Ge", "4c", 0.1608, 0.8271, 0.4916], ["Ge", "4c", 0.1662, 0.502, 0.7442], ["Ge", "4c", 0.1714, 0.8121, 0.0121], ["Ge", "4c", 0.1758, 0.4791, 0.255]]}}, "notes_on_the_results": {"notes": ["DFT reaches this structure both by itself and after a learned potential has taken the relaxation's first steps. No distortion of lower symmetry was looked for, except any that an order of spins or orbitals brings, so the crystal may be unstable against one.", "The relaxed crystal is itself among the listed phases, one built by analogy with a form of Ni₁₉Ge₁₂."]}, "run_times": {"relaxation_and_ground_state": ["The learned potential PET-OMat, first guess at the structure, which DFT may not use (31 atoms): 12 s on 4 vCPUs (AMD EPYC).", "r²SCAN single point, 80 runs (spin-polarised): from 26 s (31 atoms, 24 k-points) to 4.4 min (62 atoms, 98 k-points) on 16 vCPUs, summing to 97 min.", "r²SCAN relaxation, 6 runs (spin-polarised): from 47 s (31 atoms, 36 k-points, 4 steps) to 17 min (62 atoms, 42 k-points, 17 steps) on 16 vCPUs (AMD EPYC), summing to 28 min.", "r²SCAN single point with band energies (31 atoms, 196 k-points, bands at 144 k-points, spin-polarised): 4.0 min on 16 vCPUs (AMD EPYC).", "Together these used 34 vCPU-hours."]}}